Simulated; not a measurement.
{"formula": "Mn2Pd8Al", "space_group": "C2/m", "property": "magnetic ground state among collinear orders", "method": {"name": "r²SCAN", "program": "dft", "known_error": "On metals of V to Ni other than oxides and halides in our tests, it told rightly whether a magnet has a net moment or is an antiferromagnet in 82 of 96, made strong magnets' net moments 14% too large on average, and gave moments to 13 of 22 that have no magnetic order. Its competing phases and elements may have used any of our builds. Put on one zero, their energies agreed within 0.13 meV per atom in nine of ten, but about one magnetic run in fifty ended in another state."}, "notes": ["The moments are spins alone, and a site's is that within a sphere whose radius is about 0.4 of its atom's shortest bond.", "Plain r²SCAN's moments in the antiferromagnetic metals that we tested were about right where the measured ones are large, but 1 to 2 μB too high where those are about 2 μB or less. Plain r²SCAN also gives moments, small or large, to many metals that have no magnetic order."], "caution": "Some of these results are doubtful; see the notes after them.", "values": {"magnetic_order": "antiferromagnetic", "kind_of_order_is_decided_in_this_method": true, "net_moment_μB_per_formula_unit": 0.0, "site_moments_μB": {"Mn": [4.13, -4.13]}, "list_of_orders": [{"order": "the ground state's order (spins opposed in all of the Mn–Mn pairs at 2.96 Å, all at 4.56 Å, all at 5.94 Å and none at 6.05 Å)", "energy_meV_per_magnetic_atom": -68}, {"order": "spins opposed in all of the Mn–Mn pairs at 2.96 Å, none at 4.56 Å, all at 5.94 Å and all at 6.05 Å", "energy_meV_per_magnetic_atom": -64}, {"order": "spins opposed in all of the Mn–Mn pairs at 2.96 Å, all at 4.56 Å, none at 5.94 Å and none at 6.05 Å", "energy_meV_per_magnetic_atom": -59}, {"order": "spins opposed in all of the Mn–Mn pairs at 2.96 Å, none at 4.56 Å, none at 5.94 Å and all at 6.05 Å", "energy_meV_per_magnetic_atom": -55}, {"order": "parallel spins", "energy_meV_per_magnetic_atom": 0}]}, "structure": {"cell": {"a": 13.855, "b": 3.997, "c": 6.066, "beta": 105}, "sites": [["Mn", "4i", 0.2767, 0, 0.3537], ["Pd", "4i", 0.0948, 0, 0.4537], ["Pd", "4i", 0.1774, 0, 0.9161], ["Pd", "4i", 0.3571, 0, 0.8078], ["Pd", "4i", 0.4584, 0, 0.2656], ["Al", "2a", 0, 0, 0]], "relaxed_in": "r²SCAN", "starting_structure": "a calculated one from the Alexandria database"}, "ground_state": {"method": "r²SCAN", "program": "dft", "energy_above_hull_meV_per_atom": 27}, "notes_on_the_results": {"notes": ["By their coarse meshes of k-points, the list's energies can be several meV off.", "Spins are opposed in all of the Mn–Mn pairs at 2.89 Å and in none at 4.00 Å. The spins form alternating (001) layers, 1.7 to 4.1 Å apart.", "This is the lowest state found from 12 collinear starts. The list's distances and energies, per Mn, are from rougher runs with fewer k-points, on the structure relaxed from parallel spins. With the two compared states relaxed and with the full k-points, this state lies 72 meV per Mn below parallel spins. The list leaves out further states, from −40 up."]}}